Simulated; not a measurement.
{"formula": "RbLa2Cl8", "space_group": "Cmmm", "property": "relaxed structure and formation energy", "method": {"name": "r²SCAN+rVV10", "program": "dft"}, "notes": ["A learned potential took the relaxation's first steps, and DFT finished it. No distortion of lower symmetry was looked for, except any that an order of spins or orbitals brings, so the crystal may be unstable against one.", "The hull is built from a list of measured and predicted phases of these elements, in the same method. Most of those were relaxed by a learned potential and then loosely by DFT, which in a few left the potential's cell as it was.", "The states at the Fermi level are averaged over about 0.1 eV.", "A label such as Cl1 counts that element's sites, in the structure's order.", "The formation energy is relative to bcc Rb, double hcp La and Cl₂ molecules.", "Our list of phases has no other structure of this formula, so none was compared."], "caution": "Some of these results are doubtful; see the notes after them.", "values": {"formation_energy_eV_per_atom": -2.484, "energy_above_hull_meV_per_atom": 57, "cohesive_energy_eV_per_atom": 4.28, "band_gap_eV": 0.0, "states_at_fermi_level_per_eV_per_atom": 0.04, "unenhanced_sommerfeld_coefficient_mJ_per_K2_per_mol_of_atoms": 0.1, "density_g_per_cm3": 3.33, "volume_Å3_per_atom": 29.36, "magnetic_order": "none", "dimensions_of_bonding": 3, "is_polar": false, "nearest_neighbours_Å": {"Cl–Cl": 2.63, "La–Cl": 2.78, "Rb–Cl": 3.47}, "neighbours": {"Rb": "10 Cl (2 at 3.47 and 8 at 3.65 Å)", "La": "8 Cl at 2.78 to 3.04 Å [LaCl₈ triangular dodecahedron]", "Cl1": "2 La at 2.78 Å (151° apart) and 1 Rb at 3.47 Å", "Cl2": "2 Cl at 2.63 and 2.76 Å and 2 La at 3.04 Å", "Cl3": "2 La at 2.84 and 2.89 Å (107° apart) and 2 Rb at 3.65 Å"}, "lowest_mixture_of_other_formulas": [{"formula": "LaCl3", "space_group": "P6_3/m", "share_of_atoms": 0.636, "formation_energy_eV_per_atom": -2.871, "structure_is_from": "the Materials Project"}, {"formula": "RbCl3", "space_group": "Pnma", "share_of_atoms": 0.182, "formation_energy_eV_per_atom": -1.3, "structure_is_by_analogy": true}, {"formula": "Rb2LaCl5", "space_group": "Pnma", "share_of_atoms": 0.182, "formation_energy_eV_per_atom": -2.628, "structure_is_from": "the Materials Project"}], "energy_above_that_mixture_meV_per_atom": 57}, "structure": {"cell": {"a": 8.727, "b": 13.722, "c": 5.394}, "sites": [["Rb", "2a", 0, 0, 0], ["La", "4j", 0, 0.303, 0.5], ["Cl", "4i", 0, 0.253, 0], ["Cl", "4l", 0, 0.5, 0.244], ["Cl", "8q", 0.1915, 0.1313, 0.5]], "relaxed_in": "r²SCAN+rVV10", "before_relaxation": {"source": "a guess, made by putting other elements into a known structure and scaling its cell", "space_group": "Cmmm", "cell": {"a": 8.761, "b": 14.265, "c": 5.415}, "sites": [["Rb", "2a", 0, 0, 0], ["La", "4j", 0, 0.3027, 0.5], ["Cl", "4i", 0, 0.2613, 0], ["Cl", "4l", 0, 0.5, 0.2479], ["Cl", "8q", 0.1924, 0.1375, 0.5]]}}, "notes_on_the_results": {"notes": ["Through its 8 Cl, La shares edges with 3 La, and corners with 2 La. That count leaves out Rb.", "No lower state came from starting with parallel spins. The first, coarse run had moments, which died in the relaxation.", "Its Fermi level lies about 1.2 eV below a gap of about 2.9 eV, with 1 hole between them for every 11 atoms.", "In our runs, under 1% of the halogen-rich crystals that began from a measured structure were metals without moments. So the real crystal may distort, split its valences or take moments, and have a gap, though HSE06 seldom opened one in such a metal's own structure."], "on_the_method": {"known_error": "On compounds with a large volume per atom in our tests, it missed measured formation enthalpies by 0.06 eV per atom and volumes by 1.7% on average. Its competing phases and elements may have used any of our builds. Put on one zero, their energies agreed within 0.13 meV per atom in nine of ten, but about one magnetic run in fifty ended in another state."}}, "run_times": {"relaxation_and_ground_state": ["The learned potential PET-MAD, first guess at the structure, which DFT may not use (11 atoms): 17 s on 4 vCPUs (AMD EPYC).", "r²SCAN+rVV10 single point, 4 runs (11 atoms): from 11 s (32 k-points, spin-polarised) to 26 s (80 k-points, spin-polarised, light settings) on 4 vCPUs (Intel Xeon), summing to 77 s.", "r²SCAN+rVV10 single point (11 atoms, 288 k-points): 17 s on 16 vCPUs (Intel Xeon).", "r²SCAN+rVV10 relaxation, 2 runs (11 atoms, 120 k-points, spin-polarised, 6 steps): 14 to 23 s each on 16 vCPUs (Intel Xeon).", "r²SCAN+rVV10 single point with band energies (11 atoms, 160 k-points, bands at 118 k-points): 7 s on 16 vCPUs (Intel Xeon).", "Together these used 23 vCPU-minutes."]}}